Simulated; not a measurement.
{"formula": "HgGeSe", "space_group": "P3m1", "property": "relaxed structure and formation energy", "method": {"name": "r²SCAN+rVV10", "program": "our DFT code", "known_error": "On layered crystals in our tests, it missed measured formation enthalpies by 0.08 eV per atom and volumes by 1.9% on average. Its competing phases and elements may have used any of our builds. Put on one zero, their energies agreed within 0.13 meV per atom in nine of ten, but about one magnetic run in fifty ended in another state."}, "notes": ["DFT took every step of the relaxation. No distortion of lower symmetry was looked for, except any that an order of spins or orbitals brings, so the crystal may be unstable against one.", "The values with spin–orbit coupling rest on a further run, with no atom moved. All the others leave it out. In our tests on six compounds, our DFT code and VASP differed by 0.01 eV per atom on average in the coupling's effect on the formation energy.", "The hull is built from a list of measured and predicted phases of these elements, in the same method. Most of those were relaxed by a learned potential and then loosely by DFT, which in a few left the potential's cell as it was.", "With spin–orbit coupling a gap in r²SCAN+rVV10 is usually too narrow, so it needn't be nearer the real one than the gap without."], "caution": "Some of these results are doubtful; see the notes after them.", "values": {"formation_energy_eV_per_atom": -0.072, "energy_above_hull_meV_per_atom": 97, "cohesive_energy_eV_per_atom": 2.57, "band_gap_eV": 0.17, "gap_is_direct": false, "least_direct_gap_eV": 1.18, "density_g_per_cm3": 7.14, "volume_Å3_per_atom": 27.32, "magnetic_order": "none", "formation_energy_with_spin_orbit_eV_per_atom": -0.048, "band_gap_with_spin_orbit_eV": 0.06, "least_direct_gap_with_spin_orbit_eV": 1.12, "dimensions_of_bonding": 2, "is_polar": true, "nearest_neighbours_Å": {"Ge–Se": 2.53, "Hg–Ge": 3.44}, "neighbours": {"Hg": "3 Ge at 3.44 Å", "Ge": "3 Se at 2.53 Å [GeSe₃ trigonal pyramid]", "Se": "3 Ge at 2.53 Å [SeGe₃ trigonal pyramid]"}, "shortest_distances_of_other_pairs_Å": {"Hg–Hg": 3.62, "Ge–Ge": 3.62}, "lowest_mixture_of_other_formulas": [{"formula": "HgSe", "space_group": "P3_221", "share_of_atoms": 0.667, "formation_energy_eV_per_atom": -0.254, "structure_is_from": "the Materials Project"}, {"formula": "Ge", "share_of_atoms": 0.333}], "energy_above_that_mixture_meV_per_atom": 97}, "structure": {"cell": {"a": 3.623, "c": 7.21}, "sites": [["Hg", "1a", 0, 0, 0], ["Ge", "1b", "1/3", "2/3", 0.3781], ["Se", "1c", "2/3", "1/3", 0.5767]], "relaxed_in": "r²SCAN+rVV10", "before_relaxation": {"source": "a calculated one from the Alexandria database", "space_group": "P3m1", "cell": {"a": 3.691, "c": 7.712}, "sites": [["Hg", "1a", 0, 0, 0], ["Ge", "1b", "1/3", "2/3", 0.3697], ["Se", "1c", "2/3", "1/3", 0.5565]]}}, "notes_on_the_results": {"notes": ["With a gap as narrow as this crystal's, r²SCAN+rVV10 can put the wrong valley lowest, as it does in Ge.", "Through its 3 Se, Ge shares corners with 6 Ge (Ge–Se–Ge 91°). That count leaves out Hg.", "The strongest bonds, judged by their lengths, form layers and single Hg atoms, and the shortest contact between those is Hg–Ge at 3.44 Å.", "Started from a learned potential's guess instead, DFT relaxes the crystal into another form, which isn't clearly lower.", "The formation energy is relative to solid Hg, diamond Ge and trigonal Se.", "Another structure of this formula, one from Alexandria in space group P2_1/m, lies 25 meV per atom below the crystal. That structure has a formation energy of −0.097 eV per atom and 24.1 Å³ per atom, and is listed with 6 atoms in its primitive cell. On its own mesh of k-points, that structure's gap is zero in r²SCAN+rVV10.", "The HgSe in the mixture lies 24 meV per atom below its usual form, which is in space group F-43m (COD 9000047).", "No moments survive from a start with parallel spins.", "The band gap is indirect, from a point near k = (0.04, 0, 0) to M. The least direct gap lies at Γ. Here k is in the reciprocal axes of the conventional cell.", "In r²SCAN+rVV10, a gap as narrow as this crystal's is often half the real one, or less."]}, "run_times": {"relaxation_and_ground_state": ["The learned potential PET-MAD, first guess at the structure, which DFT may not use (3 atoms): 12 s on 4 vCPUs (AMD EPYC).", "Our DFT code, r²SCAN+rVV10 single point, 10 runs (3 atoms): from 6 s (196 k-points, light settings) to 11 s (525 k-points, spin-polarised, light settings) on 4 vCPUs (AMD EPYC), summing to 84 s.", "Our DFT code, r²SCAN+rVV10 relaxation, 6 runs (3 atoms): from 11 s (81 k-points, 7 steps) to 49 s (576 k-points, 15 steps) on 4 vCPUs (AMD EPYC), summing to 2.5 min.", "Our DFT code, r²SCAN+rVV10 relaxation (3 atoms, 3,468 k-points, 8 steps): 19 s on 16 vCPUs (AMD EPYC).", "Our DFT code, r²SCAN+rVV10 single point with band energies, 2 runs (3 atoms, 375 k-points): 8 s (bands at 37 k-points) and 13 s (bands at 208 k-points) on 4 vCPUs (AMD EPYC).", "Our DFT code, r²SCAN+rVV10+SOC single point with band energies (3 atoms, 196 k-points, bands at 11 k-points): 12 s on 4 vCPUs (AMD EPYC).", "Our DFT code, r²SCAN+rVV10+SOC single point with band energies (3 atoms, 196 k-points, with a search for the band edges over many further k-points): 8 s on 16 vCPUs (AMD EPYC).", "Together these used 26 vCPU-minutes."]}}